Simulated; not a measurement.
{"film": "amorphous Ga–Zn oxide (Ga:Zn = 1:5)", "defect": "an oxygen vacancy", "method": "Plane-wave PAW DFT in VASP 6.6.1, with the potentials In_d, Ga_d_GW, Zn, O and H, at 450 eV, in a periodic amorphous cell of about 72 metal atoms, made self-consistent at the one k-point (¼, ¼, ¼). Each run begins with a rough one in PBEsol, which in a charged cell gives a BRMIX warning, as it starts from neutral atoms. Every run is a single point at a structure that r²SCAN relaxed in our DFT code, in a cell that a learned potential had quenched. A defect's structure is a minimum from a search about one site. It needn't be the lowest there, nor its charge the stable one. The cell has one defect for about 100 O, and a uniform background cancels any charge. Its O are matched to the perfect film's by the least movement, which also names any vacant site, and a distance from the defect is from the nearest of that site and its H. The O K edge is the absorption of X-rays by one O's 1s electron, in the dipole approximation, as the mean of three polarisations. The cell is made self-consistent, without spin, with a whole 1s electron or half of one taken from that O and from the cell, in the meta-GGA r²SCAN or LAK. With that density held, the empty levels are found at four special k-points. A line's energy is its level, plus the cost in total energy of the whole hole in the same functional, plus one constant for each method, which puts crystalline ZnO's highest peak at 537.6 eV, the median of seven published spectra, which span 1.1 eV. Lines are Gaussians, 1 eV wide at half height, and there are no vibrations or excitations of a second electron. Everything is for 528 to 548 eV. The edge is where the cross-section first reaches 0.25 Mb, the mean energy is weighted by it, and a peak is a maximum that stands out by 3% of the highest. An initial-state shift is the depth of r²SCAN's 1s level with no hole, less the mean in the perfect cell. For that, the levels of the half of the atoms that lie furthest from the defect are aligned with the perfect cell's. The O is the hydroxyl's, or at a vacancy the one within 4 Å whose level the vacancy changes most, up or down. It's compared with the O at the same site of the perfect film. A film's spectrum would be the mean over all its O. The initial-state shifts aren't corrected for the charged defect's periodic images or background. In, Ga and Zn count as bonded to O within 2.65, 2.35 and 2.5 Å, and to H within 2.45, 2.2 and 2.25, and H to O within 1.3.", "film's_making": "The film is modelled by 7 cubic, periodic and stoichiometric cells of 150 atoms, with no surface and no hydrogen of their own. A learned potential cooled each from a melt, at 30 K/ps from 1,900 to 700 K, at no pressure. Most compositions were cooled more slowly, but those like this one then tend to crystallise. 1 more of this film's cells was dropped for beginning to crystallise. r²SCAN relaxed the cells to zero pressure, though a cube keeps a shear stress of about 1 GPa, and aged them: it put a vacancy (neutral, and +2) or a proton at each O, or a hydride beside each metal atom, relaxed, undid that and relaxed again, and kept any form that was over 0.04 eV lower with no O–O or metal–metal bond. A wider search can still find lower ones. A sputtered or ALD film isn't made so, and its structure may differ.", "known_errors": "At three sites in r²SCAN with a whole hole, a 3×3×3 mesh in place of the four k-points changed the cross-section by 1% on average, and moved the edge and peaks by at most 0.1 eV, though a faint peak can come or go. No larger cell was tried, and no second code has repeated a spectrum.", "lab_check": "Six measured peaks of crystalline β-Ga₂O₃, In₂O₃ and Mg(OH)₂ were compared with our nearest ones. On the scale that we had fixed beforehand, from the highest peaks of ZnO and MgO, r²SCAN's with a whole hole were 1.0 eV off on average, or 30% of the peaks' spacing, which misses our bar of 15%. That matched different peaks of MgO, so after seeing the spectra we set the scale here on ZnO alone. On it the miss is 0.5 eV (15%) with a whole hole in either functional, which is no fresh test. Half a hole does as well on the oxides, but gives no separate first peak in the hydroxide. The heights weren't checked, and we found no measured spectrum of a film like these or of a defect.", "series": "O K edges: oxygen vacancies in amorphous Ga–Zn oxide (Ga:Zn = 1:5)", "cell": {"name": "cell 2, site 72", "atoms_with_no_defect": "Ga12 Zn60 O78", "side_Å": 12.43, "film's_density_g/cm³": 5.27}, "charge": "+2", "metals_about_the_vacant_site_in_the_perfect_film": "GaZn2", "atoms_within_4_Å_of_the_defect_or_described_below,_by_their_numbers_in_this_cell,_xyz_in_Å": "the vacant site: 0.00 0.00 0.00; O 100: -1.27 -1.28 0.43; Zn 23: -0.65 -1.13 -1.49; Ga 0: -0.14 -1.01 1.76; Zn 66: 2.34 0.97 0.07; O 86: 1.19 2.42 0.39; O 138: 1.42 -1.88 1.67; O 95: -0.44 0.35 2.89; O 122: 0.89 -2.25 -1.74; O 121: -1.07 0.04 -2.96; Zn 41: -1.74 1.62 2.14; Ga 7: -0.29 3.20 -0.30; Zn 59: 2.23 -2.49 -0.52; O 84: -1.93 2.83 0.50; O 93: 3.00 0.61 -1.66; Zn 62: -1.97 -3.05 -0.07; O 73: 3.32 0.44 1.57; O 145: -2.08 -2.53 -1.95; Zn 15: -1.78 1.87 -2.85; O 131: -0.67 3.27 -2.04", "O": "atom 100", "is": "the most changed O within 4 Å", "neighbours_(and_how_many_O_each_metal_has)": "Ga at 1.77 Å (3 O), Zn at 1.96 Å (4 O), Zn at 2.02 Å (4 O)", "from_the_defect_Å": 1.86, "in_the_perfect_film": "Ga at 1.81 Å (4 O), Zn at 1.91 Å (4 O), Zn at 2.01 Å (4 O)", "moved_from_there_Å": 1.44, "initial-state_shift_in_r²SCAN_eV": 0.67, "of_which_the_change_from_the_perfect_film_eV": 0.94, "absorption_in_the_perfect_film": {"cross-section_in_Mb_at_every_0.5_eV_from_528_eV": {"r²SCAN, whole hole": "0.00 0.00 0.00 0.00 0.00 0.01 0.05 0.12 0.23 0.36 0.50 0.72 0.91 0.99 1.00 1.06 1.18 1.15 1.00 0.86 0.69 0.56 0.50 0.46 0.41 0.38 0.38 0.35 0.33 0.36 0.37 0.37 0.38 0.37 0.36 0.38 0.37 0.35 0.34 0.32 0.30", "r²SCAN, half a hole": "0.00 0.00 0.00 0.00 0.01 0.03 0.07 0.14 0.24 0.34 0.45 0.60 0.77 0.84 0.86 0.98 1.18 1.37 1.43 1.28 1.03 0.82 0.71 0.62 0.55 0.53 0.48 0.44 0.46 0.47 0.46 0.46 0.44 0.43 0.45 0.45 0.40 0.39 0.37 0.33 0.31", "LAK, whole hole": "0.00 0.00 0.00 0.00 0.00 0.02 0.06 0.14 0.25 0.39 0.54 0.75 0.91 0.96 0.97 1.06 1.14 1.08 0.96 0.82 0.66 0.55 0.49 0.45 0.40 0.37 0.36 0.32 0.32 0.35 0.36 0.36 0.37 0.37 0.37 0.37 0.36 0.33 0.33 0.32 0.29"}, "peaks_in_eV_(and_Mb)": {"r²SCAN, whole hole": "536.1 (1.20), 545.7 (0.38)", "r²SCAN, half a hole": "536.9 (1.44)", "LAK, whole hole": "536.0 (1.14), 545.4 (0.37)"}, "edge_eV": {"r²SCAN, whole hole": 532.07, "r²SCAN, half a hole": 532.06, "LAK, whole hole": 531.98}, "mean_energy_eV": {"r²SCAN, whole hole": 538.41, "r²SCAN, half a hole": 538.74, "LAK, whole hole": 538.35}}, "absorption_with_the_defect": {"cross-section_in_Mb_at_every_0.5_eV_from_528_eV": {"r²SCAN, whole hole": "0.00 0.00 0.00 0.00 0.01 0.08 0.28 0.38 0.56 0.80 0.70 0.64 0.71 0.76 0.73 0.67 0.64 0.71 0.84 0.92 0.80 0.60 0.51 0.47 0.43 0.37 0.33 0.36 0.40 0.42 0.45 0.42 0.38 0.40 0.43 0.47 0.54 0.55 0.48 0.44 0.40", "r²SCAN, half a hole": "0.00 0.00 0.00 0.00 0.01 0.07 0.24 0.41 0.63 0.82 0.75 0.66 0.70 0.79 0.81 0.75 0.76 0.85 1.00 1.08 0.95 0.78 0.69 0.63 0.55 0.46 0.44 0.45 0.48 0.53 0.53 0.46 0.46 0.47 0.50 0.57 0.61 0.58 0.53 0.48 0.45", "LAK, whole hole": "0.00 0.00 0.00 0.00 0.02 0.15 0.33 0.42 0.72 0.72 0.58 0.63 0.72 0.75 0.69 0.63 0.64 0.74 0.85 0.88 0.71 0.54 0.47 0.44 0.40 0.35 0.33 0.36 0.39 0.41 0.43 0.41 0.37 0.40 0.44 0.49 0.54 0.53 0.46 0.41 0.37"}, "peaks_in_eV_(and_Mb)": {"r²SCAN, whole hole": "532.5 (0.80), 534.5 (0.76), 537.5 (0.92), 543.1 (0.45), 546.2 (0.56)", "r²SCAN, half a hole": "532.6 (0.83), 534.8 (0.82), 537.4 (1.09), 542.7 (0.54), 546.0 (0.61)", "LAK, whole hole": "532.2 (0.79), 534.3 (0.75), 537.3 (0.89), 543.0 (0.43), 546.1 (0.55)"}, "edge_eV": {"r²SCAN, whole hole": 530.92, "r²SCAN, half a hole": 531.04, "LAK, whole hole": 530.74}, "mean_energy_eV": {"r²SCAN, whole hole": 538.66, "r²SCAN, half a hole": 538.82, "LAK, whole hole": 538.57}}, "change_from_the_perfect_film_eV": {"edge": {"r²SCAN, whole hole": -1.16, "r²SCAN, half a hole": -1.02, "LAK, whole hole": -1.24}, "mean energy": {"r²SCAN, whole hole": 0.24, "r²SCAN, half a hole": 0.08, "LAK, whole hole": 0.22}}, "run_times": ["r²SCAN ground state, with core levels and field gradients, in VASP, 2 runs (149 to 150 atoms): 390 to 541 s each on 16 vCPUs (AMD EPYC).", "r²SCAN single point with a core hole, and its absorption at that density, in VASP, 2 runs (149 to 150 atoms): 1,058 to 1,915 s each on 16 vCPUs (AMD EPYC).", "r²SCAN single point with half a core hole, and its absorption at that density, in VASP, 2 runs (149 to 150 atoms): 1,103 to 1,359 s each on 16 vCPUs (AMD EPYC).", "LAK single point with a core hole, and its absorption at that density, in VASP, 2 runs (149 to 150 atoms): 1,266 to 1,330 s each on 16 vCPUs (AMD EPYC, Intel Xeon).", "LAK ground state, with core levels and field gradients, in VASP, 2 runs (149 to 150 atoms): 456 to 489 s each on 16 vCPUs (AMD EPYC)."]}